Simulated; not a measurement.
{"formula": "Cr2(SO4)3", "space_group": "R-3", "property": "relaxed structure and formation energy", "method": {"name": "r²SCAN+U (U = 1 eV on Cr)", "program": "dft", "known_error": "On oxides and halides with a U in our tests, it missed measured formation enthalpies by 0.03 eV per atom and volumes by 1% on average. Its competing phases and elements may have used any of our builds. Put on one zero, their energies agreed within 0.13 meV per atom in nine of ten, but about one magnetic run in fifty ended in another state."}, "notes": ["A learned potential took the relaxation's first steps, and DFT finished it. No distortion of lower symmetry was looked for, except any that an order of spins or orbitals brings, so the crystal may be unstable against one.", "The hull is built from a list of measured and predicted phases of these elements, in the same method. Most of those were relaxed by a learned potential and then loosely by DFT, which in a few left the potential's cell as it was.", "The energies of the metals with a U, and of O₂, F₂ and Cl₂, each have a shift that is fitted to measured formation enthalpies.", "A label such as Cr1 counts that element's sites, in the structure's order.", "The formation energy is relative to Cr's fitted energy, orthorhombic S₈ and O₂'s fitted energy.", "In our tests on oxides, the gap in r²SCAN with a U missed measured ones by 0.5 eV on average, and was about as often too wide as too narrow.", "r²SCAN+U can choose the wrong magnetic order, or give one to a crystal that really has none."], "values": {"formation_energy_eV_per_atom": -1.794, "energy_above_hull_meV_per_atom": 0, "band_gap_eV": 3.24, "gap_is_direct": false, "least_direct_gap_eV": 3.3, "density_g_per_cm3": 3.08, "volume_Å3_per_atom": 12.43, "magnetic_order": "antiferromagnetic", "kind_of_order_is_decided_in_this_method": true, "net_moment_μB_per_formula_unit": 0.0, "dimensions_of_bonding": 3, "is_polar": false, "nearest_neighbours_Å": {"S–O": 1.47, "Cr–O": 1.96}, "neighbours": {"Cr1 and Cr2": "6 O at 1.96 to 1.99 Å [CrO₆ octahedron, angles 84 to 98°]", "S": "4 O (3 at 1.47 and 1 at 1.48 Å)", "O1, O2, O3 and O4": "1 S at 1.47 to 1.48 Å and 1 Cr at 1.96 to 1.99 Å (S–O–Cr 136 to 152°)"}, "lowest_mixture_of_other_formulas": [{"formula": "CrO(SO4)", "space_group": "Pnma", "share_of_atoms": 0.412, "formation_energy_eV_per_atom": -1.687, "structure_is_by_analogy": true}, {"formula": "CrSO4", "space_group": "Pnma", "share_of_atoms": 0.353, "formation_energy_eV_per_atom": -1.72, "structure_is_from": "the Materials Project"}, {"formula": "SO3", "space_group": "P2_1/c", "share_of_atoms": 0.235, "formation_energy_eV_per_atom": -1.228, "structure_is_from": "the Materials Project"}], "energy_above_that_mixture_meV_per_atom": -203}, "measured": ["Measured at an unlisted temperature: a = 8.124 Å and c = 21.944 Å (Zeitschrift für Kristallographie 204, 57, 1993; COD 9011500). The relaxed volume is 1.1% larger. In the measured cell, the relaxed fractional coordinates put every atom within 0.04 Å of its measured place.", "Measured: density 3.1 g/cm³.", "Measured: density 3.012 g/cm³ (powder).", "Measured: density 3 g/cm³.", "Measured: formation enthalpy -1.775 eV/atom (298 K).", "Measured: formation enthalpy -2950 kJ/mol (hexagonal, 298 K).", "Measured: formation enthalpy -695.7 kcal/mol (298 K).", "Measured: volume 12.30 Å³/atom (diffraction)."], "structure": {"cell": {"a": 8.139, "c": 22.098}, "sites": [["Cr", "6c", 0, 0, 0.1439], ["Cr", "6c", 0, 0, 0.3484], ["S", "18f", 0.0023, 0.2907, 0.7493], ["O", "18f", 0.0086, 0.8022, 0.1926], ["O", "18f", 0.0373, 0.2071, 0.0889], ["O", "18f", 0.0865, 0.2268, 0.7018], ["O", "18f", 0.0869, 0.2293, 0.4]], "relaxed_in": "r²SCAN+U (U = 1 eV on Cr)", "before_relaxation": {"source": "a measured one from the Crystallography Open Database", "space_group": "R-3", "cell": {"a": 8.124, "c": 21.944}, "sites": [["Cr", "6c", 0, 0, 0.1439], ["Cr", "6c", 0, 0, 0.3492], ["S", "18f", 0.0023, 0.2908, 0.7493], ["O", "18f", 0.0073, 0.8036, 0.1927], ["O", "18f", 0.0349, 0.2049, 0.0891], ["O", "18f", 0.0824, 0.2252, 0.7009], ["O", "18f", 0.0849, 0.2271, 0.4008]]}}, "notes_on_the_results": {"notes": ["Through its 6 O, each Cr shares corners with 6 S. Through its 4 O, S shares corners with 4 Cr.", "Another structure of this formula, one from the Materials Project in space group P2_1/c, lies 4 meV per atom above the crystal, which counts as a tie, and its volume is about 5% smaller.", "The relaxed crystal is itself among the listed phases, and the Materials Project or the COD lists a sample in its space group.", "Occupations of the d shells' natural orbitals, out of 1 for each spin, with U = 1 eV on Cr: Cr1, majority 0.97 × 3, 0.27 × 2 and minority 0.21 × 2, 0.08 × 3; Cr2, majority 0.97 × 3, 0.27 × 2 and minority 0.22 × 2, 0.09, 0.08 × 2.", "The band gap is indirect, from the zone-boundary point k = (0.5, 0, 0.5) to the zone-boundary point k = (0, 0.5, 1). The least direct gap lies at a point near k = (0.02, 0.28, 0.45). Here k is in the reciprocal axes of the conventional cell."]}, "run_times": {"relaxation_and_ground_state": ["The learned potential PET-OMat, first guess at the structure, which DFT may not use (34 atoms): 10 s on 4 vCPUs (AMD EPYC).", "r²SCAN+U single point, 23 runs (spin-polarised): from 6 s (34 atoms, 32 k-points, light settings) to 30 s (34 atoms, 98 k-points) on 16 vCPUs (AMD EPYC), summing to 5.4 min.", "r²SCAN+U relaxation (34 atoms, 25 k-points, spin-polarised, 6 steps): 14 s on 16 vCPUs (AMD EPYC).", "r²SCAN+U single point (34 atoms, 25 k-points, light settings): 18 s on 4 vCPUs (AMD EPYC).", "r²SCAN+U single point with band energies, 3 runs (34 atoms, 98 k-points, spin-polarised): from 44 s (bands at 30 k-points) to 65 s (bands at 59 k-points) on 16 vCPUs (AMD EPYC), summing to 2.6 min.", "Together these used 2.2 vCPU-hours."]}}